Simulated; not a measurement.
{"formula": "Cu2MnAl", "space_group": "Fm-3m", "property": "a structure, formation energy and energy above competing phases from up to four learned potentials", "method": {"name": "a look by learned potentials, starting from the crystal as relaxed in r²SCAN", "program": "UPET 0.3.1; MACE 0.3.16; ASE 3.30", "run_in": "the learned potential PET-OMATPES", "as_run": ["Learned potentials relaxed the crystal again, with its symmetry kept, so the structure and all values here come from their relaxations and not from DFT's. They give no moments and no gap. This is PET-OMATPES's structure."], "in_general": "Up to four learned potentials, and not DFT, relax the crystal, its elements and its likeliest competing phases: PET-MAD 1.6 and PET-OMATPES, which learned r²SCAN, and PET-OMat and MACE-MPA-0, which learned PBE. The first that suits it gives the values. None has dispersion or tells magnetic orders apart. For nine in ten dense, nonmagnetic crystals, volume was within 1% of r²SCAN's, and energy above competing phases within 25 meV per atom. ASE relaxes each structure, and our own scripts compare their energies. A gas is taken as a solid, with a fixed correction to r²SCAN's gas in the potentials that learned that functional.", "caveats": ["In our tests against r²SCAN, PET-OMATPES's formation energies were typically 0.05 eV too low for each Mn (with a scatter of 0.07)."]}, "notes": ["potential | learned from | space group | volume (Å³ per atom) | formation energy (eV per atom) | height above the lowest mixture (meV per atom)", "In our tests against r²SCAN, PET-OMATPES's formation energies were typically 0.05 eV too low for each Mn (with a scatter of 0.07).", "Fixed settings of the potentials' relaxations of a crystal and its competing phases, unless a run says otherwise: BFGS moves the atoms and the cell together, in steps of up to 0.15 Å, until the forces are under 0.003 eV/Å or ten energies in a row lie within 0.04 meV per atom. It stops after 300 steps, or fewer in a cell of over 20 atoms, and has then settled only if its energy moved by under 2 meV per atom in the last fifth of those steps."], "caution": "Some of these results are doubtful; see the notes after them.", "values": {"volume_in_a_learned_potential_at_its_own_relaxed_structure_in_Å³_per_atom": 12.88, "formation_energy_in_a_learned_potential_at_its_own_relaxed_structures_in_eV_per_atom": -0.266, "energy_above_competing_phases_in_a_learned_potential_at_its_own_relaxed_structures_in_meV_per_atom": -38}, "structure": {"cell": {"a": 5.907}, "sites": [["Cu", "8c", 0.25, 0.25, 0.25], ["Mn", "4a", 0, 0, 0], ["Al", "4b", 0.5, 0.5, 0.5]], "relaxed_in": "r²SCAN", "starting_structure": "a measured one from the Crystallography Open Database"}, "notes_on_the_results": {"notes": ["Learned potentials relaxed the crystal again, with its symmetry kept, so the structure and all values here come from their relaxations and not from DFT's. They give no moments and no gap. This is PET-OMATPES's structure.", "Relaxed Cu₂MnAl: space group Fm-3m, 4 atoms in the primitive cell, 12.88 Å³ per atom, 6.74 g/cm³", "{\"group\": \"Fm-3m\", \"cell\": {\"a\": 5.906}, \"sites\": [[\"Cu\", \"8c\", 0.25, 0.25, 0.25], [\"Mn\", \"4a\", 0, 0, 0], [\"Al\", \"4b\", 0.5, 0.5, 0.5]]}", "Neighbours: Cu has 4 Mn at 2.56 Å, 4 Al at 2.56 Å and 6 Cu at 2.95 Å. Mn has 8 Cu at 2.56 Å and 6 Al at 2.95 Å. Al has 8 Cu at 2.56 Å and 6 Mn at 2.95 Å.", "PET-OMATPES | r²SCAN | Fm-3m | 12.88 | −0.266 | −38", "PET-OMat | PBE | Fm-3m | 12.99 | −0.125 | 50", "MACE-MPA-0 | PBE | Fm-3m | 13.12 | −0.124 | 53", "Each potential's energies are on its own scale. It relaxed the elements too, and the listed phases that were likeliest to compete: 16 compounds of other formulas. In PET-OMATPES the energy above these competing phases is −38 meV per atom, which is the height above the mixture.", "PET-MAD is left out, since it learned from calculations without spin. Given the above, the following numbers count as no result, and can be far off. PET-MAD gave a volume of 11.82 Å³ per atom, a formation energy of 0.165 eV per atom and a height of 334 meV per atom above the lowest mixture.", "In PET-OMATPES, the lowest mixture is 50% Mn₂Cu₃Al (structure by analogy, space group P6_3/mmc), 33% Cu₃Al (from the Materials Project, space group Pmmn) and 17% MnAl (from the Materials Project, space group P4/mmm), by atoms. In PET-OMat and MACE-MPA-0, it is 67% Cu₃Al (from the Materials Project, space group Pmmn), 17% elemental Mn (space group I-43m) and 17% MnAl (from the Materials Project, space group P4/mmm), by atoms. In PET-MAD, it is 75% Cu₂Al (structure by analogy, space group Cmcm) and 25% elemental Mn (space group I-43m), by atoms.", "Relaxing the crystal took 2 steps in PET-OMATPES (from PET-OMat's result), 2 steps in PET-OMat and 2 steps in MACE-MPA-0."]}, "run_times": {"this_calculation": ["The learned potentials MACE-MPA-0, PET-MAD, PET-OMat and PET-OMATPES, relaxation in each, 22 runs: from 16 s (1 atom) to 49 s (40 atoms) on 4 vCPUs, summing to 11 min."]}}